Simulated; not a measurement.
{"formula": "Ag2MgGeS4", "space_group": "I-4", "property": "point defect", "of": {"defect": "Ni on Mg's site"}, "method": {"name": "r²SCAN supercell at one k-point, searched from several starting structures in PBEsol, corrected for its size, and set against HSE06's band edges", "program": "VASP 6.6.1, with our DFT code for the band edges and the permittivity, and pydefect 0.10.1 for the correction", "known_error": "Twenty-nine levels of Ti to Cu, nearly all in tetrahedral semiconductors, were 0.2 eV from measured ones on average, but both in gaps of over 3.5 eV were 0.8 too high; formation energies were 0.5 eV off for Schottky and Frenkel pairs, nearly all in halides, and a like calculation of neutral oxygen vacancies was 0.8 eV off."}, "notes": ["Charges from +4 to −2 were calculated, in a supercell of 48 atoms whose images lie 10.6 Å apart. There, at one mean-value k-point, away from Γ, VASP relaxed 32 defect structures with PBEsol, and then, with r²SCAN, the best at each charge that the defect held. A relaxation stops, often at its first step in the second functional, once it is predicted to gain under 4 meV more in the first or 8 meV in the second, and that gain is counted. One that runs out of steps may have up to 50 meV left. The size correction (after Kumagai and Oba) uses a static permittivity of 7.9 to 8.3 by axis.", "An electron that might trap itself beside it wasn't sought. Only the nearest neighbours are listed, so longer bonds may be left out. HSE06 often makes so wide a gap too narrow, by a few tenths of an eV or, in the widest, by over 2 eV, so levels may lie further from one edge or both than is given, and one just inside the true gap may be missed. The edges' error also passes into the formation energies of charged states, and of those with a shallow or localised carrier.", "The remaining notes are on the crystal's structure and ground state.", "r²SCAN puts Cu's and Ag's filled d levels too high, so such a compound's gap is typically 0.6 to 1.1 eV too narrow, and can close."], "caution": "Some of these results are doubtful; see the notes after them.", "structure": {"cell": {"a": 5.754, "c": 10.812}, "sites": [["Ag", "2a", 0, 0, 0], ["Ag", "2c", 0, 0.5, 0.25], ["Mg", "2b", 0, 0, 0.5], ["Ge", "2d", 0, 0.5, 0.75], ["S", "8g", 0.217, 0.2689, 0.6314]], "relaxed_in": "r²SCAN", "starting_structure": "a calculated one, made by putting other elements into a structure from the Materials Project or the Crystallography Open Database and relaxing it with the learned potential PET-OMat"}, "values": {"host_band_gap_eV": 2.43, "stable_charges": [1, 0, -1], "further_charges_may_be_stable": true, "transition_levels": [{"charges": "+1/0", "above_valence_band_eV": 0.54, "below_conduction_band_eV": 1.88}, {"charges": "0/-1", "above_valence_band_eV": 1.91, "below_conduction_band_eV": 0.52}], "formation_energy_with_fermi_level_at_valence_band_top_eV": {"+2": 0.12, "+1": -0.36, "0": 0.18, "-1": 2.08, "-2": 4.91}, "formation_energy_with_fermi_level_in_mid_gap_eV": 0.18, "growth_for_these_energies": {"favours_the_defect": "most", "chemical_potentials_from_elements_at_0_K_eV": {"Ni": -0.45, "Mg": -2.93}, "in_equilibrium_with": ["solid Ag₁₀Ge₃S₁₁ (structure by analogy)", "solid Ag₈GeS₆ from the Materials Project", "solid Mg₂GeS₄ from the Materials Project", "solid NiS"]}, "unpaired_electrons": {"+1": 3, "0": 2, "-1": 1}, "capture_of_a_carrier": {"charge_before": 1, "captures": "electron", "zero_phonon_line_eV": 1.88, "relaxation_energy_eV": 0.21, "mean_phonon_energy_meV": 32, "huang_rhys_factor": 6.7, "classical_barrier_to_nonradiative_capture_eV": 3.29, "emission_peak_if_radiative_eV": 1.67, "emission_width_at_300_K_eV": 0.26}}, "ground_state": {"method": "r²SCAN", "program": "our DFT code", "energy_above_hull_meV_per_atom": 3, "magnetic_order": "none"}, "notes_on_the_results": {"notes": ["Aligned by the mean electrostatic potential, HSE06's valence-band top lies 0.50 eV below r²SCAN's, and its conduction-band bottom 0.19 eV above r²SCAN's, whose gap is 1.73 eV with the supercell's settings. Unless it is said below, a deep level stays put while those edges move, so its depth changes by that edge's shift.", "At a charge of 0, with two unpaired electrons and 76% of the atoms' spin on one Ni, it has 4 S at 2.26 to 2.30 Å, where Mg had 4 S at 2.44 Å. At a charge of −1, with one unpaired electron and 84% of the atoms' spin on one Ni, it has 4 S at 2.25 Å, where Mg had 4 S at 2.44 Å. At a charge of +1, with three unpaired electrons and 54% of the atoms' spin on one Ni, it has 4 S at 2.25 Å, where Mg had 4 S at 2.44 Å.", "These energies put the crystal 3 meV per atom above its competing phases of other formulas, which is within the functional's error, so it is taken as level with them, which narrows the chemical potentials' range or fixes them.", "At a charge of +1 the defect can capture an electron from the conduction-band bottom, which frees 1.88 eV. The atoms then move, by 2.3 amu^½ Å in mass-weighted distance, and give 0.21 eV to phonons, so the emission peaks at 1.67 eV. Of that relaxation, 0.08 eV is the correction for the cell's size, mostly for the ions' polarisation beyond it. The motion and its forces are only those within the cell. By the forces that set off that motion, the phonons' mean energy is 32 meV, and so the Huang–Rhys factor is 6.7. That makes the band 0.19 eV wide at half its height in the cold, and 0.26 eV at 300 K. The two states' parabolas cross 3.3 eV up, which is the classical barrier to capture without light. Any error in HSE06's gap passes into these energies. Stiff modes rule the phonons' mean energy, so the Huang–Rhys factor is a lower bound. This isn't the light of a transition within Ni's own d or f shells, which wasn't calculated. In our tests in GaN, this method's emission peaks were 0.15 to 0.9 eV too low.", "Where Ni has a partly filled d or f shell, its levels are less sure, since r²SCAN misplaces such a shell. At a charge of +4 a state with two unpaired electrons lay lowest in PBEsol, but had some of its charge in a band. So the one that was kept, with no unpaired electrons, may be an excited state, and that charge more stable than it seems.", "With the Fermi level at the valence-band top, the formation energy is 0.80 eV at a charge of +4. By these runs that charge is never stable, and in a larger cell the defect may not keep it.", "With the Fermi level less than 0.36 eV above the valence-band top, or less than 0.34 eV below the conduction-band bottom, its energy is below zero, so it would form until it had pushed the Fermi level back."]}, "run_times": {"this_property": ["Our DFT code, r²SCAN single point (8 atoms, 4×4×4 k-mesh): 7 s on 4 vCPUs (AMD EPYC).", "Our DFT code, HSE06 single point with band energies (8 atoms, 4×4×4 k-mesh, bands at 1 k-point): 36 s on 16 vCPUs (AMD EPYC).", "Our DFT code, r²SCAN single point with band energies (8 atoms, 5×5×5 k-mesh, bands at 4 k-points): 7 s on 4 vCPUs (AMD EPYC).", "Our DFT code, r²SCAN DFPT Γ-point phonons, permittivity and Born charges with their ground state (8 atoms, 75 k-points, further k-points of its own for the field's response): 33 s on 16 vCPUs (AMD EPYC).", "pydefect, finite-size charge corrections, 37 runs: 2 to 3 s each on 4 vCPUs, summing to 83 s.", "Its runs, timed or not, include those on the perfect crystal, and any on an element, but not those behind its hull of competing phases."]}}